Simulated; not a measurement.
{"material": "amorphous Sm₀.₇B₀.₃O₁.₅ on Si", "family": "amorphous insulators on silicon, germanium and other cubic channels", "design": {"channel": "Si", "host": "Sm", "guest": "B", "share": 0.3, "nitrogen": 0}, "what": "one cell of amorphous Sm₀.₇B₀.₃O₁.₅", "formula": "Sm28B12O60", "method": "Quenched from the melt with the learned potential PET-MAD, which also gave the vibrations, and relaxed with its cell in r²SCAN (our DFT code). The gap with vibrations is from one snapshot, so its difference from the gap at rest is noisy. A gap is at Γ. It passes over one filled level for every 20 anions, and up to as many empty ones that are spread over fewer than ten atoms. The optical permittivity is from r²SCAN in VASP.", "check_against_measurements": {"summary": "This method failed its check, against internal photoemission from one group on 12 channels and photoemission from seven groups on silicon. Between channels, a change in the insulator's conduction edge over the channel's valence edge was 0.68 eV off (root mean square), where 0.5 was allowed and predicting no change gives 0.70. A change of insulator was 0.69 eV off for electrons, against 0.64, and 0.87 for holes, against 0.92. Without silica, both were about twice as far off as predicting no change. Against internal photoemission, the conduction edges of insulators other than silica lay 0.5 eV too low on silicon, on average, and 0.5 eV too high on germanium. Barriers for holes were 0.7 eV too high on average, and Al₂O₃'s and HfO₂'s on silicon 0.9 to 2.3 eV too high. Nine of the alloy channels weren't compared, SiGe among them. The channel's gap, which the barrier for electrons subtracts, is unchecked, as are the density, the permittivity and the bonds.", "properties": {}}, "known_limit": "Where our DFT code holds a lanthanide's 4f shell in the core, it uses pslibrary's PAW files with an added f projector. That projector was set by agreement with VASP, so a repeat in VASP isn't wholly independent.", "caveats": ["The learned potential treated Sm as Y. DFT has Sm with its 4f shell in the core, so the edges leave out any 4f levels.", "By our own rule, a cell is partly crystallised if its cations' strongest Bragg peak is over half a perfect crystal's. Glassy ones have 0.15 to 0.4 of it, and some lie between.", "The hybrid's gaps of these glasses can miss those of real films by about 2 eV either way. Silica's is 9.9 eV against a measured 8.9 (Afanas'ev and Stesmans, 2000)."], "quench_ps": 13.8, "partly_crystallised": false, "density_g_cm3": 5.971, "optical_permittivity_zz": 3.522, "gap_ev": {"r2scan": 4.172, "hse06": 5.2, "dielectric_dependent_pbe0": 6.242, "dielectric_dependent_pbe0_with_vibrations": 6.134}, "cations": {"B": {"anions_around": 3.0, "median_bond_angstrom": 1.372}, "Sm": {"anions_around": 6.643, "median_bond_angstrom": 2.37}}, "largest_force_left_ev_angstrom": 0.026, "structure_from_learned_potential": {"lattice_angstrom": [[11.234, 0.0, 0.0], [0.0, 11.234, 0.0], [0.0, 0.0, 11.234]], "sites_fractional": [["O", 0.7004, 0.962, 0.4712], ["Sm", 0.9279, 0.6838, 0.3547], ["O", 0.3255, 0.1656, 0.3617], ["O", 0.4859, 0.7755, 0.5235], ["Sm", 0.974, 0.2536, 0.4596], ["Sm", 0.3582, 0.6991, 0.9065], ["O", 0.3706, 0.003, 0.2364], ["Sm", 0.8592, 0.5934, 0.0357], ["O", 0.4204, 0.6259, 0.3908], ["O", 0.1113, 0.3411, 0.3412], ["B", 0.2642, 0.5948, 0.6974], ["O", 0.5234, 0.1466, 0.297], ["Sm", 0.022, 0.2372, 0.1548], ["O", 0.0209, 0.023, 0.7976], ["O", 0.1003, 0.0619, 0.1586], ["B", 0.3494, 0.2299, 0.0123], ["B", 0.632, 0.105, 0.9207], ["Sm", 0.1795, 0.9809, 0.3364], ["O", 0.7259, 0.0682, 0.8472], ["Sm", 0.697, 0.7697, 0.5641], ["O", 0.0719, 0.2395, 0.9577], ["O", 0.8602, 0.3854, 0.5885], ["Sm", 0.5216, 0.3978, 0.97], ["B", 0.4044, 0.1056, 0.2892], ["O", 0.5088, 0.5598, 0.8498], ["O", 0.2668, 0.0167, 0.7694], ["O", 0.2555, 0.5434, 0.5868], ["O", 0.8615, 0.3345, 0.79], ["O", 0.8327, 0.5009, 0.3635], ["Sm", 0.9095, 0.1678, 0.8784], ["Sm", 0.2634, 0.3638, 0.5043], ["O", 0.3978, 0.2679, 0.1128], ["B", 0.5941, 0.5909, 0.7676], ["O", 0.7794, 0.8823, 0.7099], ["O", 0.2487, 0.5408, 0.8044], ["O", 0.7223, 0.4565, 0.9785], ["O", 0.5014, 0.4918, 0.1364], ["O", 0.3325, 0.1113, 0.9849], ["O", 0.1469, 0.3944, 0.1421], ["Sm", 0.3835, 0.6311, 0.1962], ["Sm", 0.4845, 0.1658, 0.504], ["B", 0.7397, 0.9118, 0.3656], ["B", 0.7756, 0.4294, 0.2889], ["O", 0.2458, 0.7638, 0.2815], ["O", 0.0231, 0.8572, 0.2811], ["O", 0.6553, 0.2293, 0.5626], ["Sm", 0.1567, 0.0211, 0.95], ["O", 0.0641, 0.0803, 0.4557], ["Sm", 0.1587, 0.4411, 0.9492], ["Sm", 0.66, 0.4195, 0.5213], ["O", 0.4698, 0.7508, 0.0717], ["O", 0.1115, 0.2835, 0.5926], ["O", 0.3344, 0.312, 0.9179], ["O", 0.5669, 0.2036, 0.8904], ["O", 0.651, 0.2994, 0.0962], ["O", 0.5203, 0.0394, 0.662], ["O", 0.8627, 0.1353, 0.0677], ["Sm", 0.4734, 0.355, 0.2681], ["B", 0.5055, 0.6677, 0.4646], ["O", 0.9746, 0.6446, 0.1729], ["O", 0.0626, 0.6993, 0.5031], ["O", 0.2881, 0.446, 0.2978], ["B", 0.8668, 0.2982, 0.6744], ["O", 0.0077, 0.8767, 0.0032], ["O", 0.2459, 0.6083, 0.0472], ["Sm", 0.7207, 0.0667, 0.6405], ["O", 0.6701, 0.5083, 0.7152], ["B", 0.1835, 0.3977, 0.258], ["Sm", 0.6533, 0.8553, 0.868], ["O", 0.2984, 0.7153, 0.7002], ["Sm", 0.7166, 0.1625, 0.2205], ["O", 0.6097, 0.6088, 0.483], ["O", 0.8108, 0.426, 0.1654], ["O", 0.01, 0.6897, 0.7138], ["Sm", 0.868, 0.5271, 0.7463], ["O", 0.8862, 0.1805, 0.6483], ["O", 0.3332, 0.2095, 0.6202], ["Sm", 0.9251, 0.9631, 0.1575], ["O", 0.2536, 0.861, 0.0013], ["Sm", 0.1295, 0.7554, 0.1231], ["O", 0.8034, 0.7405, 0.9218], ["O", 0.6801, 0.3602, 0.3228], ["O", 0.7689, 0.7926, 0.3718], ["O", 0.8859, 0.2039, 0.2949], ["O", 0.7507, 0.9715, 0.2604], ["Sm", 0.2622, 0.7233, 0.4738], ["Sm", 0.1484, 0.0947, 0.6283], ["Sm", 0.4011, 0.1535, 0.7902], ["B", 0.9849, 0.6852, 0.595], ["O", 0.604, 0.0246, 0.0091], ["B", 0.7273, 0.3897, 0.0783], ["O", 0.9816, 0.5237, 0.9113], ["O", 0.2567, 0.9199, 0.5192], ["O", 0.4601, 0.8704, 0.8571], ["O", 0.6105, 0.709, 0.7382], ["Sm", 0.4289, 0.9372, 0.0601], ["Sm", 0.3901, 0.8889, 0.6705], ["O", 0.4699, 0.3599, 0.4686], ["Sm", 0.9429, 0.8403, 0.8194], ["O", 0.867, 0.6559, 0.5685]]}, "structure_after_r2scan": {"lattice_angstrom": [[11.518, -0.008, 0.489], [-0.008, 11.167, -0.302], [0.489, -0.302, 11.488]], "sites_fractional": [["O", 0.6895, 0.9303, 0.4796], ["Sm", 0.9417, 0.6621, 0.3544], ["O", 0.3229, 0.1877, 0.3722], ["O", 0.4814, 0.7531, 0.5137], ["Sm", 0.9581, 0.2376, 0.465], ["Sm", 0.3664, 0.7085, 0.8902], ["O", 0.3655, 0.0176, 0.2439], ["Sm", 0.8758, 0.6316, 0.0478], ["O", 0.4344, 0.6081, 0.3674], ["O", 0.0957, 0.3302, 0.3411], ["B", 0.2568, 0.6011, 0.7022], ["O", 0.5147, 0.1604, 0.2899], ["Sm", 0.0228, 0.2345, 0.1613], ["O", 0.013, 0.0232, 0.8069], ["O", 0.1011, 0.0518, 0.1645], ["B", 0.3501, 0.251, 0.0236], ["B", 0.6272, 0.1101, 0.9252], ["Sm", 0.1834, 0.9705, 0.343], ["O", 0.719, 0.0615, 0.852], ["Sm", 0.6941, 0.7459, 0.5705], ["O", 0.0647, 0.2474, 0.9618], ["O", 0.8549, 0.3822, 0.6039], ["Sm", 0.5428, 0.3976, 0.9716], ["B", 0.3986, 0.1234, 0.2944], ["O", 0.511, 0.5465, 0.8465], ["O", 0.2572, 0.0188, 0.775], ["O", 0.2499, 0.5441, 0.5951], ["O", 0.8281, 0.3387, 0.8018], ["O", 0.8355, 0.4704, 0.3596], ["Sm", 0.8956, 0.1766, 0.8902], ["Sm", 0.2526, 0.3537, 0.514], ["O", 0.4177, 0.2768, 0.1112], ["B", 0.5776, 0.6006, 0.7617], ["O", 0.7721, 0.8701, 0.7105], ["O", 0.2465, 0.5511, 0.8079], ["O", 0.7395, 0.4903, 0.9805], ["O", 0.5242, 0.5011, 0.1398], ["O", 0.3085, 0.1362, 0.9969], ["O", 0.1666, 0.3832, 0.1522], ["Sm", 0.4182, 0.6642, 0.1747], ["Sm", 0.4915, 0.17, 0.4987], ["B", 0.7303, 0.8948, 0.3666], ["B", 0.7777, 0.422, 0.2718], ["O", 0.2652, 0.7703, 0.2805], ["O", 0.0353, 0.8395, 0.2893], ["O", 0.6773, 0.2158, 0.5295], ["Sm", 0.1435, 0.0249, 0.9526], ["O", 0.0499, 0.0619, 0.4672], ["Sm", 0.1613, 0.4498, 0.9643], ["Sm", 0.6784, 0.4161, 0.5086], ["O", 0.4986, 0.782, 0.035], ["O", 0.0963, 0.2745, 0.5955], ["O", 0.3427, 0.3313, 0.9346], ["O", 0.5608, 0.1989, 0.888], ["O", 0.7133, 0.2934, 0.0452], ["O", 0.5177, 0.0548, 0.6532], ["O", 0.8758, 0.1015, 0.0667], ["Sm", 0.4648, 0.3837, 0.2842], ["B", 0.5124, 0.6516, 0.4427], ["O", 0.0115, 0.6105, 0.1719], ["O", 0.068, 0.6845, 0.4984], ["O", 0.2701, 0.4445, 0.3208], ["B", 0.8516, 0.2991, 0.6879], ["O", 0.9797, 0.8334, 0.0225], ["O", 0.2812, 0.613, 0.048], ["Sm", 0.7153, 0.0591, 0.6408], ["O", 0.6665, 0.5469, 0.6902], ["B", 0.1794, 0.3896, 0.2699], ["Sm", 0.6407, 0.8559, 0.8851], ["O", 0.2894, 0.7227, 0.7022], ["Sm", 0.7073, 0.1557, 0.1991], ["O", 0.6174, 0.5985, 0.4486], ["O", 0.8204, 0.4401, 0.154], ["O", 0.0038, 0.6811, 0.7047], ["Sm", 0.8525, 0.5377, 0.7732], ["O", 0.8759, 0.1794, 0.6633], ["O", 0.3247, 0.2083, 0.6252], ["Sm", 0.9209, 0.9581, 0.1955], ["O", 0.2539, 0.8659, 0.9969], ["Sm", 0.1418, 0.7526, 0.1279], ["O", 0.792, 0.7161, 0.8926], ["O", 0.679, 0.3552, 0.2931], ["O", 0.7865, 0.7843, 0.3519], ["O", 0.8785, 0.1702, 0.292], ["O", 0.7241, 0.9637, 0.2723], ["Sm", 0.2696, 0.7101, 0.4709], ["Sm", 0.1408, 0.0868, 0.6351], ["Sm", 0.3919, 0.1592, 0.7944], ["B", 0.9846, 0.6716, 0.5889], ["O", 0.6037, 0.0509, 0.0277], ["B", 0.7565, 0.4051, 0.057], ["O", 0.987, 0.535, 0.9169], ["O", 0.2593, 0.9186, 0.522], ["O", 0.4607, 0.9259, 0.851], ["O", 0.5565, 0.7227, 0.7481], ["Sm", 0.4157, 0.9726, 0.0533], ["Sm", 0.3952, 0.8919, 0.6639], ["O", 0.4822, 0.3669, 0.4832], ["Sm", 0.9337, 0.8375, 0.8182], ["O", 0.8712, 0.6458, 0.5624]]}, "run_times": ["r²SCAN and HSE06 on the channel's crystal in our DFT code (8 atoms): 26 s on 16 vCPUs (Intel Xeon).", "melt, quench and vibrations of the glass with PET-MAD, 6 runs (100 atoms): 1,105 to 3,260 s each on 4 vCPUs (AMD EPYC, Intel Xeon).", "r²SCAN relaxation of the glass in our DFT code, 6 runs (100 atoms): 294 to 645 s each on 16 vCPUs (AMD EPYC, Intel Xeon).", "levels of the glass in our DFT code, once with HSE06 and twice with dielectric-dependent PBE0, 6 runs (100 atoms): 169 to 279 s each on 16 vCPUs (AMD EPYC, Intel Xeon).", "melt and quench of the insulator on the channel with PET-MAD, 10 runs (219 atoms): 625 to 1,197 s each on 16 vCPUs (AMD EPYC, Intel Xeon).", "r²SCAN relaxation of the stack in our DFT code, 10 runs (219 atoms): 126 to 310 s each on 16 vCPUs (AMD EPYC, Intel Xeon)."]}